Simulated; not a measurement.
{"formula": "Cd3ZnSe4", "space_group": "P-43m", "property": "point defect", "of": {"defect": "interstitial Se"}, "method": {"name": "r²SCAN+rVV10 supercell at one k-point, searched from several starting structures in PBEsol, corrected for its size, and set against HSE06's band edges", "program": "VASP 6.6.1, with our DFT code for the band edges and the permittivity, and pydefect 0.10.1 for the correction", "known_error": "This sort of defect wasn't checked systematically, but donors' levels deeper than 0.1 eV were 0.4 eV from measured ones on average, and anion vacancies' 0.6 eV; formation energies were 0.5 eV off for Schottky and Frenkel pairs, nearly all in halides, and a like calculation of neutral oxygen vacancies was 0.8 eV off."}, "notes": ["Charges from +4 to −2 were calculated, in a supercell of 48 atoms whose images lie 10.4 Å apart. There, at one mean-value k-point, away from Γ, VASP relaxed 24 defect structures with PBEsol, and then, with r²SCAN+rVV10, the best at each charge that the defect held. A relaxation stops, often at its first step in the second functional, once it is predicted to gain under 4 meV more in the first or 8 meV in the second, and that gain is counted. One that runs out of steps may have up to 50 meV left. The size correction (after Kumagai and Oba) uses a static permittivity of 9.8.", "The remaining notes are on the crystal's structure and ground state.", "The gap in r²SCAN+rVV10 is typically 20 to 30% too narrow, by our tests."], "caution": "Some of these results are doubtful; see the notes after them.", "values": {"host_band_gap_eV": 1.7, "stable_charges": [1, 0], "transition_levels": [{"charges": "+1/0", "above_valence_band_eV": 0.36, "below_conduction_band_eV": 1.34}], "formation_energy_with_fermi_level_at_valence_band_top_eV": {"+3": 1.99, "+2": 1.39, "+1": 1.19, "0": 1.54, "-1": 3.82, "-2": 5.46}, "formation_energy_with_fermi_level_in_mid_gap_eV": 1.54, "growth_for_these_energies": {"favours_the_defect": "most", "chemical_potentials_from_elements_at_0_K_eV": {"Se": 0.0}, "in_equilibrium_with": ["the phases into which the crystal would decompose, in its place", "elemental Se"]}, "opposite_growth": {"chemical_potentials_from_elements_at_0_K_eV": {"Se": -1.45}, "in_equilibrium_with": ["the phases into which the crystal would decompose, in its place", "elemental Cd", "solid ZnSe from the Materials Project"], "adds_to_formation_energy_eV": 1.45}, "unpaired_electrons": {"+1": 1, "0": 0}, "capture_of_a_carrier": {"charge_before": 1, "captures": "electron", "zero_phonon_line_eV": 1.34, "relaxation_energy_eV": 0.24, "mean_phonon_energy_meV": 22, "huang_rhys_factor": 11.0, "classical_barrier_to_nonradiative_capture_eV": 1.26, "emission_peak_if_radiative_eV": 1.1, "emission_width_at_300_K_eV": 0.27}}, "structure": {"cell": {"a": 5.984}, "sites": [["Cd", "3c", 0, 0.5, 0.5], ["Zn", "1a", 0, 0, 0], ["Se", "4e", 0.2376, 0.2376, 0.2376]], "relaxed_in": "r²SCAN+rVV10", "starting_structure": "a calculated one from the Materials Project"}, "ground_state": {"method": "r²SCAN+rVV10", "program": "our DFT code", "energy_above_hull_meV_per_atom": 9, "magnetic_order": "none"}, "notes_on_the_results": {"notes": ["Aligned by the mean electrostatic potential, HSE06's valence-band top lies 0.28 eV below r²SCAN+rVV10's, and its conduction-band bottom 0.25 eV above r²SCAN+rVV10's, whose gap is 1.16 eV with the supercell's settings. Unless it is said below, a deep level stays put while those edges move, so its depth changes by that edge's shift.", "No negative state was found to be stable in the gap (though the crossing (0/−2) lies only 0.26 eV inside the conduction band).", "At a charge of 0, it has 1 Se at 2.43 Å and 3 Cd at 2.61 to 2.77 Å, and one Se atom has moved 1.3 Å away from it. At a charge of +1, with one unpaired electron and 72% of the atoms' spin on two Se, it has 1 Se at 2.34 Å and 3 Cd at 2.67 to 2.84 Å, and one Se atom has moved 1.3 Å away from it.", "At a charge of +2 it or the atoms near it can rearrange, but the best such structure that was found misses being stable by 0.20 eV where it comes nearest: it has 3 Se at 2.39 to 2.80 Å, 1 Zn at 2.90 Å and 1 Cd at 2.92 Å.", "These energies put the crystal 9 meV per atom above its competing phases of other formulas, which is within the functional's error, so it is taken as level with them, which narrows the chemical potentials' range or fixes them.", "At a charge of +1 the defect can capture an electron from the conduction-band bottom, which frees 1.34 eV. The atoms then move, by 3.1 amu^½ Å in mass-weighted distance, and give 0.24 eV to phonons, so the emission peaks at 1.10 eV. Of that relaxation, 0.09 eV is the correction for the cell's size, mostly for the ions' polarisation beyond it. The motion and its forces are only those within the cell. By the forces that set off that motion, the phonons' mean energy is 22 meV, and so the Huang–Rhys factor is 11. That makes the band 0.17 eV wide at half its height in the cold, and 0.27 eV at 300 K. The two states' parabolas cross 1.3 eV up, which is the classical barrier to capture without light. Any error in HSE06's gap passes into these energies. Stiff modes rule the phonons' mean energy, so the Huang–Rhys factor is a lower bound. In our tests in GaN, this method's emission peaks were 0.15 to 0.9 eV too low.", "With the Fermi level at the valence-band top, the formation energy is 2.75 eV at a charge of +4. By these runs that charge is never stable, and in a larger cell the defect may not keep it.", "The size correction reaches 1.8 eV, so the energy at a charge of +3 is less sure. Each charge's spin was chosen in PBEsol, at a k-point that splits degenerate levels, so a higher one may be the true one. Only its likeliest places were calculated, so a lower one may have been missed. Only the nearest neighbours are listed, so longer bonds may be left out."]}, "run_times": {"this_property": ["Our DFT code, r²SCAN single point, 2 runs (8 atoms): 8 s (54 k-points) and 8 s (256 k-points) on 4 vCPUs (AMD EPYC).", "Our DFT code, r²SCAN single point with band energies, 3 runs (8 atoms): from 5 s (5×5×5 k-mesh, bands at 4 k-points) to 9 s (54 k-points, bands at 19 k-points) on 4 vCPUs (AMD EPYC), summing to 21 s.", "Our DFT code, HSE06 single point (8 atoms, 5×5×5 k-mesh): 32 s on 16 vCPUs (AMD EPYC).", "Our DFT code, r²SCAN DFPT Γ-point phonons, permittivity and Born charges with their ground state (8 atoms, 108 k-points, 500-point k-mesh for the density and further k-points of its own for the field's response): 44 s on 16 vCPUs (AMD EPYC).", "pydefect, finite-size charge corrections, 26 runs: 2 to 3 s each on 4 vCPUs (AMD EPYC), summing to 65 s.", "Its runs, timed or not, include those on the perfect crystal, and any on an element, but not those behind its hull of competing phases."]}}